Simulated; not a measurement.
{"formula": "Gd10S19", "space_group": "P4_2/n", "property": "orbital make-up of the electronic states", "method": {"name": "r²SCAN, with Löwdin's projections of the states", "program": "our DFT code", "known_error": "In our tests on 61 crystals, our DFT code and VASP agreed within 0.05 eV on a centre and 1 point on a share nine times in ten, but another choice of orbitals often changes a share by 10 to 60% of itself, and typically moves a centre by 0.1 eV, or by 0.3 for an early metal's d and 0.7 for a metal's p."}, "notes": ["Our DFT code projects the states on free atoms' orbitals, made orthogonal by Löwdin's method, and our own script averages over energy, so counts and shares are approximate.", "A shell's centre is the mean energy of the middle 80% of its filled states, over all its element's atoms, and its marks are the means around their 10% and 90% points. Its count includes its share of the bonds, so a formally empty shell has one too.", "r²SCAN puts Gd's filled 4f states about 3 eV too high, and its empty ones too low.", "Energies are from the valence-band top, and states are counted down to −12 eV, or −17 for Gd 5d and S 3p. A shell may have gaps between its marks, so its centre is a mean and needn't be a level. Weight in a distant band can pull a mark far out, and the centre too.", "The shares of the highest filled and the lowest empty state are means over any states that are degenerate with them. Those within 0.3 eV can differ, since a flatter band nearby can outweigh that state.", "The rest of the states lies in shells that aren't named, such as most elements' outer s, or in no orbital, as between the atoms. Most metals' empty p shells aren't projected on, so their neighbours' counts and shares take in part of that weight.", "The d shell of Gd is wide enough to take in part of the neighbours' states, so its weight in the filled states can be too high.", "These states are calculated without spin–orbit coupling, which would split Gd 4f.", "The remaining notes are on the crystal's structure and ground state.", "r²SCAN can choose the wrong magnetic order, or give one to a crystal that really has none."], "caution": "The crystal's structure or ground state is in some doubt; see the notes after the results.", "structure": {"origin_choice": 2, "cell": {"a": 8.756, "c": 15.886}, "sites": [["Gd", "4e", 0.75, 0.25, 0.1148], ["Gd", "8g", 0.0411, 0.1517, 0.3781], ["Gd", "8g", 0.0548, 0.1456, 0.8969], ["S", "2a", 0.25, 0.25, 0.25], ["S", "4e", 0.75, 0.25, 0.4349], ["S", "8g", 0.0293, 0.6953, 0.2505], ["S", "8g", 0.0484, 0.1516, 0.0729], ["S", "8g", 0.0538, 0.1487, 0.5619], ["S", "8g", 0.0744, 0.6138, 0.7499]], "relaxed_in": "r²SCAN", "starting_structure": "a calculated one from the Materials Project"}, "values": {"filled_shells": {"Gd 5d": {"electrons_per_atom": 1.8, "centre_eV": null, "lower_mark_eV": null, "upper_mark_eV": -1.6}, "Gd 4f": {"electrons_per_atom": 7.1, "centre_eV": -4.93, "lower_mark_eV": -5.0, "upper_mark_eV": -4.8}, "S 3p": {"electrons_per_atom": 4.5, "centre_eV": -2.89, "lower_mark_eV": -5.3, "upper_mark_eV": -1.2}}, "shares_within_0.3_eV_of_the_valence_band_top_percent": {"S 3p": 87, "Gd 5d": 7, "Gd 4f": 2, "the rest": 4}, "shares_within_0.3_eV_of_the_conduction_band_bottom_percent": {"Gd 5d": 79, "S 3p": 8, "Gd 4f": 6, "the rest": 7}, "shares_of_the_highest_filled_state_percent": {"S 3p": 87, "Gd 5d": 6, "Gd 4f": 3, "the rest": 4}, "shares_of_the_lowest_empty_state_percent": {"Gd 5d": 83, "S 3p": 6, "Gd 4f": 3, "the rest": 8}}, "ground_state": {"method": "r²SCAN", "program": "our DFT code", "energy_above_hull_meV_per_atom": 0, "magnetic_order": "antiferromagnetic", "kind_of_order_is_decided_in_this_method": false}, "notes_on_the_results": {"notes": ["Part of Gd 5d lies far down, among the s bands, which pull its lower mark down to −12.3 eV, and can pull its centre too, which comes out at −4.17 eV, so neither is given as a value.", "The remaining notes are on the crystal's structure and ground state.", "The magnetic order is undecided, since the lowest states are too close to rank with confidence.", "The gap depends on the order: in r²SCAN and on the same k-points, another state, with a net moment of 14.0 μB per formula unit, has a gap that is 0.07 eV narrower.", "At its size, the gap in r²SCAN is typically 20 to 40% too narrow, by our tests, and can be under half the real one."]}, "run_times": {"this_property": ["Our DFT code, r²SCAN single point with density of states (58 atoms, 48 k-points, 196-point k-mesh for the density of states, spin-polarised): 36 min on 16 vCPUs (Intel Xeon)."]}}